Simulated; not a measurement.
{"formula": "LaCrReO6", "space_group": "P-31c", "property": "refractive index and optical absorption", "method": {"name": "r²SCAN+U by independent particles, moved to HSE06's gap, without excitons, local fields, phonons or spin–orbit coupling", "program": "dft", "known_error": "We have no test on magnets, and in our tests on 54 other crystals with direct gaps over 1.2 eV, it missed the refractive index measured below the gap by 3% on average."}, "notes": ["Spin–orbit coupling, which is left out, may change the gap and this spectrum.", "The onsets share the error of HSE06's gap. In our tests on 44 magnetic insulators of 3d metals, HSE06 missed the measured gap, mostly an edge of absorption, by 0.7 eV on average, and was usually too wide.", "The remaining notes are on the crystal's structure and ground state.", "The magnetic orders were compared without spin–orbit coupling, which is strong on Re, and can change which is lowest.", "r²SCAN+U can choose the wrong magnetic order, or give one to a crystal that really has none."], "caution": "Some of these results are doubtful; see the notes after them.", "values": {"refractive_index_at_long_wavelengths": 2.32, "electronic_permittivity": 5.4, "refractive_index_at_589_nm": 2.36, "refractive_index_at_589_nm_by_polarisation": {"across c": 2.46, "along c": 2.14}, "birefringence_at_long_wavelengths": 0.128, "birefringence_at_589_nm": 0.526, "abbe_number": null, "onset_of_direct_absorption_at_1_per_μm_eV": 1.6, "onset_above_band_gap_eV": 0.12, "onset_of_direct_absorption_at_10_per_μm_eV": 3.03, "direct_absorption_at_589_nm_per_μm": 8.0, "efficiency_of_an_ideal_solar_cell_0.5_μm_thick_by_direct_absorption_percent": 26.0}, "structure": {"cell": {"a": 5.167, "c": 10.281}, "sites": [["La", "2b", 0, 0, 0], ["Cr", "2c", "1/3", "2/3", 0.25], ["Re", "2d", "2/3", "1/3", 0.25], ["O", "12i", 0.0084, 0.3778, 0.6464]], "relaxed_in": "r²SCAN+U (U = 1 eV on Cr)", "starting_structure": "a calculated one from the Open Quantum Materials Database"}, "ground_state": {"method": "r²SCAN+U", "program": "dft", "energy_above_hull_meV_per_atom": 42, "magnetic_order": "antiferromagnetic", "kind_of_order_is_decided_in_this_method": false}, "notes_on_the_results": {"notes": ["Every transition is moved up by 1.13 eV, which makes the least direct gap 1.49 eV, as in HSE06. That is also its band gap, to within 0.02 eV.", "The transition across r²SCAN+U's least direct gap is forbidden or nearly so: its Kane energy 2|p|²/m is under 0.01 eV. No transition at that point up to 3.0 eV higher has a mean Kane energy of 1 eV.", "The polarisations' onsets lie close together: their spread, from where one reaches 1 per μm to where all do, is 0.04 eV.", "Up to 8 eV, the mean ε₂, smoothed by 0.1 eV, has peaks of 1.8 at 1.8 eV, 2.3 at 3.2 eV, 5.4 at 5.5 eV and 4.4 at 7.5 eV.", "Light of 589 nm lies above the direct gap, so the index there is the real part of a complex one, which we haven't tested and which can change fast with the wavelength. The mean index rises by 0.0940 from 656 to 486 nm, for an Abbe number of 14.4, which doesn't count, since the crystal absorbs at or near those wavelengths.", "Sunlight (AM1.5G) offers 29.7 mA/cm² above the band gap of 1.48 eV, of which a film 500 nm thick on a mirror, with no reflection at its front, absorbs 24.0. With only the radiative loss of a perfect absorber with that gap, a film's efficiency would be 26.0%. That is as uncertain as the absorption near the edge.", "The shift exceeds the gap that it corrects, so the strength of the absorption near the edge is uncertain. Where that absorption is strong, the index is uncertain too, even at long wavelengths. In a magnet one shift for all transitions is crude, and those within an ion's own shell, which colour many such crystals, are missing. Its magnetic order, with its orbitals, has less symmetry than the given structure, and so adds to any difference between polarisations. Domains, or warmth, would average that part out. If p, d or f levels of Re form a band edge, spin–orbit coupling mixes them, which can brighten a weak or forbidden transition, though not one that parity forbids. r²SCAN+U misplaces the f levels of La, so the transitions from or to them are unreliable.", "The order of its spins splits polarisations that the given structure makes alike, so the spread of the onsets is unsure, and the birefringence may owe something to that order.", "HSE06 can hold up moments and open a false gap in a compound of a 4d or 5d metal that is really a metal, as many ruthenates and molybdates are.", "The remaining notes are on the crystal's structure and ground state.", "In its magnetic order, a distortion strains the crystal by up to 1.0% and shifts atoms by up to 0.06 Å, which is averaged out in the structure that is given.", "The ground state's band edges weren't searched for again with spin–orbit coupling, so its gap with that may be too wide.", "The crystal has moments on Re, which has no U, and in our tests on such compounds the gap in r²SCAN+U was typically a third of HSE06's."]}, "run_times": {"this_property": ["HSE06 single point with band energies (36 atoms, 16 k-points, bands at 4 k-points, spin-polarised): 2.3 min on 16 vCPUs (Intel Xeon).", "r²SCAN+U single point with independent-particle optics (36 atoms, 128 k-points, 344 bands, k·p interpolation between the k-points, spin-polarised): 8.0 min on 16 vCPUs (Intel Xeon).", "r²SCAN+U single point with independent-particle optics (36 atoms, 128 k-points, 1 k-point for the optics, 129 empty bands, spin-polarised): 2.3 min on 16 vCPUs (Intel Xeon).", "Together these used 3.3 vCPU-hours."]}}